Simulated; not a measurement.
{"formula": "Sc4Rh7Ge6", "space_group": "Im-3m", "property": "plasma frequency and Fermi velocity", "method": {"name": "r²SCAN", "program": "The DFT code and BoltzTraP2 26.3.1", "known_error": "In our tests on 28 metals, its plasma frequencies missed the measured ones by 13% in the median and were mostly too high, most of all in the magnets Fe and FeSn, at 1.7 and 2.6 times the measured."}, "notes": ["BoltzTraP2 interpolated the bands from 220 irreducible k-points. The sums over the Fermi surface are at 300 K, without spin–orbit coupling. The plasma frequency is Drude's, unscreened. All electrons are taken to have one mean free path λ, which isn't calculated. Correlations that make electrons heavier are left out."], "structure": {"cell": {"a": 8.122}, "sites": [["Sc", "8c", 0.25, 0.25, 0.25], ["Rh", "2a", 0, 0, 0], ["Rh", "12d", 0.25, 0, 0.5], ["Ge", "12e", 0.3152, 0, 0]], "relaxed_in": "r²SCAN", "starting_structure": "a calculated one from the Materials Project"}, "values": {"plasma_frequency_eV": 2.85, "rms_fermi_velocity_1e5_m_per_s": 3.27, "resistivity_times_mean_free_path_1e-16_ohm_m2": 21.4}, "ground_state": {"method": "r²SCAN", "program": "dft", "energy_above_hull_meV_per_atom": 0, "magnetic_order": "none"}, "run_times": {"this_property": ["r²SCAN single point with band energies (17 atoms, 6×6×6 k-mesh, bands at 20 k-points): 12 s on 4 vCPUs (AMD EPYC).", "r²SCAN single point with band energies, 6 runs (17 atoms, 6×6×6 k-mesh): from 7 s (bands at 47 k-points) to 31 s (bands at 320 k-points) on 16 vCPUs (AMD EPYC), summing to 2.1 min.", "BoltzTraP2, band interpolation and Boltzmann transport, 4 runs (17 atoms, 5 bands): from 2 s (84 irreducible k-points) to 3 s (220 irreducible k-points) on 4 vCPUs (AMD EPYC), summing to 11 s.", "Together these used 35 vCPU-minutes."]}}